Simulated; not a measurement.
{"formula": "LuNi", "space_group": "Pnma", "property": "the formation energy and the cohesive energy", "method": {"name": "the RPA on formation and cohesion, starting from the crystal as relaxed in r²SCAN", "program": "VASP 6.6.1", "as_run": ["VASP calculated the energy by the RPA, with exact exchange, on r²SCAN's orbitals, for the structure that r²SCAN relaxed, and moved no atom."], "by_quantity": ["formation energy, cohesive energy: RPA"], "in_general": "Exact exchange plus correlation in the random-phase approximation (RPA), on r²SCAN's orbitals, for the relaxed crystal, its elements and most free atoms, without vibrations. It takes metals and magnets. In our tests it missed 41 measured formation enthalpies by 0.05 eV per atom on average, and r²SCAN by 0.07. Twelve light insulators' cohesive energies were 0.1 to 0.4 eV per atom below the measurements in Goldzak et al. (2022). VASP gives the exchange and correlation energies. In a second check, our DFT code repeats them for the crystal and most elements, but no free atom. Our own scripts combine and extrapolate runs with several cutoffs, k-meshes, boxes and frozen cores.", "caveats": ["The error is judged from the changes with the k-mesh and from tests against a second program. The cohesive energy's error also has an allowance for the free atoms, which is largest, and partly a guess, for an open d shell. Both errors leave out the RPA's own error.", "The RPA's orbitals, r²SCAN's and not PBEsol's, were chosen here partly because they matched measured energies and volumes slightly better, in tests that may have included this crystal."]}, "notes": ["VASP calculated the energy by the RPA, with exact exchange, on r²SCAN's orbitals, for the structure that r²SCAN relaxed, and moved no atom.", "The error is judged from the changes with the k-mesh and from tests against a second program. The cohesive energy's error also has an allowance for the free atoms, which is largest, and partly a guess, for an open d shell. Both errors leave out the RPA's own error. The calculations went as far as 48 k-points for LuNi, with reduced cutoffs on the finest mesh."], "caution": "Some of these results are doubtful; see the notes after them.", "structure": {"cell": {"a": 6.919, "b": 4.011, "c": 5.31}, "sites": [["Lu", "4c", 0.1795, 0.25, 0.1317], ["Ni", "4c", 0.0361, 0.25, 0.6252]], "relaxed_in": "r²SCAN", "starting_structure": "a calculated one from the Materials Project"}, "values": {"formation_energy_by_the_RPA_in_eV_per_atom": -0.44, "cohesive_energy_by_the_RPA_in_eV_per_atom": 4.6}, "notes_on_the_results": {"notes": ["Formation energy by the RPA: −0.44 ± 0.21 eV per atom, from hcp Lu (space group P6_3/mmc) and ferromagnetic fcc Ni (space group Fm-3m), whose energies were found beforehand. VASP has no atomic dataset made for the empty states of Lu, and the error has a rough allowance for that. In our tests VASP's RPA bound LuS 0.27 eV per atom more weakly than is measured, where r²SCAN missed by 0.09, and it bound LuN and LuH₂ 0.13 and 0.08 more weakly than our DFT code's did. r²SCAN makes the moments of metallic Ni too large, so the magnetic part of its energy is the RPA's on PBEsol's orbitals, which in VASP changes the metal's energy by only 0.001 eV for each Ni atom. Solid Lu and Ni are as r²SCAN+rVV10 relaxed them.", "r²SCAN itself gives a formation energy of −0.453 eV per atom. From the RPA's forms of the elements, without the false moments that it gives metallic Lu, it would give about −0.47.", "Cohesive energy by the RPA: 4.60 ± 0.39 eV per atom, from free atoms, without zero-point motion. For comparison, it gives 4.1 ± 0.5 for hcp Lu and 4.3 ± 0.6 for ferromagnetic fcc Ni, in eV per atom.", "r²SCAN itself gives a cohesive energy of 4.94 eV per atom. All of these leave out spin–orbit coupling, which lowers a free atom of Lu, whose shell is open. That alone would make a measured cohesive energy lower."], "on_the_method": {"caveats": ["VASP has no atomic dataset made for the empty states of Lu, and the error has a rough allowance for that. In our tests VASP's RPA bound LuS 0.27 eV per atom more weakly than is measured, where r²SCAN missed by 0.09, and it bound LuN and LuH₂ 0.13 and 0.08 more weakly than our DFT code's did."], "uncertainty_of_the_calculation": {"formation energy": "0.21 eV per atom", "cohesive energy": "0.39 eV per atom"}}}, "run_times": {"this_calculation": ["Choice of k-meshes: 1 s on 4 vCPUs (Intel Xeon).", "VASP, r²SCAN ground state (8 atoms, 2,592 k-points): 39 min on 16 vCPUs (AMD EPYC).", "VASP, RPA@r²SCAN total energy with its ground state (8 atoms, 8 k-points, 540 eV cutoff, all bands, 360 eV response cutoff): 2.9 h on 32 vCPUs (AMD EPYC).", "VASP, RPA@r²SCAN total energy at reduced cutoffs with its ground state (8 atoms, 8 k-points, 400 eV cutoff, bands to 200 eV, 137 eV response cutoff): 13 min on 16 vCPUs (Intel Xeon).", "VASP, RPA@r²SCAN total energy at reduced cutoffs with its ground state, 2 runs (8 atoms, 400 eV cutoff, bands to 200 eV, 137 eV response cutoff): 25 min (24 k-points) and 80 min (48 k-points) on 32 vCPUs (AMD EPYC).", "Together these used 162 vCPU-hours."]}}